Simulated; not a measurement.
{"formula": "BaBiCr2O8", "space_group": "C2/m", "property": "magnetocrystalline anisotropy and orbital moments", "method": {"name": "r²SCAN with spin–orbit coupling, by second variation with a local stand-in for r²SCAN's exchange–correlation kernel in the spins' response", "program": "dft", "known_error": "On 20 ferromagnetic metals in our tests, given their measured structures and orders, it had the measured easy direction for 15 and the anisotropy constant within a factor of two for 10, but another order can reverse its sign."}, "notes": ["These values belong to the calculated collinear order, which may well not be the real one, and another order would have others.", "The finest k-mesh has 1,440 points, with 122 empty bands and a smearing of 0.1 eV.", "An element's sites are numbered as they come in the structure.", "The remaining notes are on the crystal's structure and ground state.", "r²SCAN+U can choose the wrong magnetic order, or give one to a crystal that really has none."], "caution": "The crystal's structure or ground state is in some doubt; see the notes after the results.", "structure": {"cell": {"a": 9.659, "b": 5.708, "c": 7.728, "beta": 91.35}, "sites": [["Ba", "2a", 0, 0, 0], ["Bi", "2c", 0, 0, 0.5], ["Cr", "4i", 0.3354, 0, 0.2235], ["O", "4i", 0.1749, 0, 0.3031], ["O", "4i", 0.3191, 0, 0.014], ["O", "8j", 0.0779, 0.259, 0.7128]], "relaxed_in": "r²SCAN+U (U = 1 eV on Cr)", "starting_structure": "a calculated one from the Alexandria database"}, "values": {"anisotropy_constant_MJ_per_m3": null}, "ground_state": {"method": "r²SCAN+U", "program": "dft", "energy_above_hull_meV_per_atom": 122, "magnetic_order": "ferromagnetic", "kind_of_order_is_decided_in_this_method": false}, "notes_on_the_results": {"notes": ["None of the figures below is given as a value, since it is an oxide or a halide that comes out as a metal, which is often false and then spoils the anisotropy.", "Spin–orbit coupling is added to the collinear state by second variation. In r²SCAN the spin moments within atomic spheres are Cr 0.39 μB. This calculation leaves out the U, so its moments and gap differ from the ground state's. The net spin moment gives μ₀M = 0.05 T.", "The easiest direction comes out as [−0.21 0 1]. Spins along b cost 1.95 meV per magnetic atom more, and along [1 0 0.35], the hardest, 2.06. The barrier between the first two is K = 2.93 MJ/m³, to within about 0.33 from the k-points and their smearing.", "Orbital moments within atomic spheres, in second variation, with the spins along [−0.21 0 1] and then along b, and positive where parallel to the atom's spin: Bi −0.041 and −0.011; Cr −0.081 and −0.018; O2 −0.009 and 0.000 μB.", "The remaining notes are on the crystal's structure and ground state.", "The crystal's relaxation began in space group P-3m1 with 12 atoms in the primitive cell, and didn't keep that symmetry.", "The magnetic order is undecided, since the lowest states are too close to rank with confidence.", "The ground state's Fermi level lies about 0.3 eV above a gap of about 1.9 eV, with 1 electron between them for every 12 atoms.", "The crystal comes out as a metal with its U, which suits insulators: a U favours moments, and an order of charges or orbitals that would open a gap can be missed.", "Spin–orbit coupling takes the ground state's density of states at the Fermi level from 0.29 to 0.20 per eV per atom."]}, "run_times": {"this_property": ["r²SCAN single point with force-theorem magnetic anisotropy, 2 runs (12 atoms, 180 k-points, spin-polarised): 43 s and 3.1 min (1,440-point k-mesh for the non-self-consistent bands) on 16 vCPUs (Intel Xeon).", "pymatgen, Ewald sums of magnetic dipoles: 1 s on 4 vCPUs (Intel Xeon).", "Together these used 61 vCPU-minutes."]}}